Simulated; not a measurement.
{"formula": "UO2(OH)2", "space_group": "Cmce", "property": "band gap", "method": {"name": "HSE06, without phonons or spin–orbit coupling, but for the values that name the coupling", "program": "dft"}, "notes": ["The change that spin–orbit coupling makes to the gap is from HSE06 made self-consistent with it.", "Coordinates of k are in the reciprocal axes of the conventional cell."], "structure": {"cell": {"a": 4.211, "b": 10.221, "c": 6.83}, "sites": [["U", "4a", 0, 0, 0], ["O", "8f", 0, 0.0707, 0.3501], ["O", "8f", 0, 0.1618, 0.9004], ["H", "8f", 0, 0.1665, 0.3548]], "relaxed_in": "r²SCAN+rVV10", "starting_structure": "a calculated one from the Materials Project"}, "values": {"band_gap_eV": 3.91, "gap_type": "direct", "valence_top_at": "Γ", "conduction_bottom_at": "Γ", "least_direct_gap_eV": 3.91, "band_gap_with_spin_orbit_eV": 3.63, "least_direct_gap_with_spin_orbit_eV": 3.63}, "ground_state": {"method": "r²SCAN+rVV10", "program": "dft", "energy_above_hull_meV_per_atom": 0, "band_gap_eV": 2.17, "band_gap_with_spin_orbit_eV": 1.93, "magnetic_order": "none"}, "notes_on_the_results": {"notes": ["The conduction bands are as low at the zone-boundary point k = (0, 1, 0), to within 0.01 eV.", "A uranyl group also absorbs light from about 2.5 eV (Skrodzki et al., 2018, Sci. Rep. 8, 11629), by an excitation within the group, which a band gap leaves out."]}, "run_times": {"this_property": ["HSE06 single point with band energies (14 atoms, 108 k-points, bands at 5 k-points): 78 s on 16 vCPUs (AMD EPYC).", "HSE06 single point (14 atoms, 32 k-points): 16 s on 16 vCPUs (AMD EPYC).", "HSE06+SOC single point (14 atoms, 32 k-points): 73 s on 16 vCPUs (AMD EPYC).", "Together these used 45 vCPU-minutes."]}}